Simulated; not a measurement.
{"formula": "Hf3ZrO8", "space_group": "P-1", "property": "elastic stiffness", "method": {"name": "r²SCAN, from the stresses under strains of about 1% with the atoms relaxed, at 0 K", "program": "dft", "known_error": "In our tests of r²SCAN on semiconductors and insulators without moments, the bulk modulus was typically 6% from the measured one (167 crystals), and the shear modulus 4%, mostly too high (57)."}, "notes": ["The constants are the independent ones, in Voigt's notation, with x along a and y in the plane of a and b.", "The first three moduli are a polycrystal's, as Hill's means of Reuss's and Voigt's bounds, and they give the sound speeds and the Debye temperature. The hydrostatic bulk modulus is a single crystal's, in the limit of zero pressure. The minimum conductivity is Cahill's estimate of what vibrations alone would carry in the same solid fully disordered, at high temperature, and isn't the crystal's.", "An elastically stable crystal can still have unstable vibrations.", "The values leave out spin–orbit coupling.", "The remaining notes are on the crystal's structure and ground state.", "The gap in r²SCAN is typically 20 to 30% too narrow, by our tests."], "values": {"bulk_modulus_GPa": 202, "shear_modulus_GPa": 100, "young_modulus_GPa": 258, "poisson_ratio": 0.29, "elastically_stable": true, "elastic_constants_GPa": {"C11": 339, "C12": 95.3, "C13": 179, "C22": 273, "C23": 170, "C33": 421, "C44": 93.7, "C55": 139, "C66": 96.9, "C14": -0.3, "C15": -2.1, "C16": -47.6, "C24": -0.6, "C25": -2.5, "C26": -7.8, "C34": -1.4, "C35": 0.0, "C36": 8.4, "C45": 10.6, "C46": -0.7, "C56": 0.8}, "density_g_per_cm3": 9.0, "hydrostatic_bulk_modulus_GPa": 191, "bulk_modulus_bounds_GPa": [191, 214], "shear_modulus_bounds_GPa": [95.6, 105], "universal_anisotropy_index": 0.62, "bulk_over_shear_modulus": 2.01, "young_moduli_along_x_y_z_GPa": [235, 202, 258], "linear_compressibilities_along_x_y_z_per_TPa": [2.2, 2.74, 0.31], "longitudinal_sound_speed_km_per_s": 6.11, "transverse_sound_speed_km_per_s": 3.34, "mean_sound_speed_km_per_s": 3.72, "debye_temperature_K": 490, "minimum_lattice_thermal_conductivity_W_per_m_K": 1.4}, "structure": {"cell": {"a": 5.124, "b": 5.304, "c": 10.385, "alpha": 89.94, "beta": 89.92, "gamma": 80.54}, "sites": [["Hf", "2i", 0.2232, 0.2082, 0.4791], ["Hf", "2i", 0.2236, 0.2084, 0.9794], ["Hf", "2i", 0.2244, 0.7089, 0.7712], ["Zr", "2i", 0.224, 0.7088, 0.2711], ["O", "2i", 0.0497, 0.9791, 0.1281], ["O", "2i", 0.0504, 0.4769, 0.1206], ["O", "2i", 0.0526, 0.9777, 0.6284], ["O", "2i", 0.0536, 0.4797, 0.6207], ["O", "2i", 0.4289, 0.3458, 0.8335], ["O", "2i", 0.4303, 0.342, 0.3333], ["O", "2i", 0.4306, 0.844, 0.4175], ["O", "2i", 0.4314, 0.8451, 0.9164]], "relaxed_in": "r²SCAN", "starting_structure": "an ordered model of a disordered alloy, made by putting other elements into a structure from the Materials Project or the Crystallography Open Database and relaxing it with the learned potential PET-OMat"}, "ground_state": {"method": "r²SCAN", "program": "dft", "energy_above_hull_meV_per_atom": 0, "magnetic_order": "none"}, "run_times": {"this_property": ["r²SCAN relaxation in a fixed cell for the elastic constants, 13 runs (24 atoms, 72 k-points): from 22 s to 48 s (both of those: 5 steps) on 16 vCPUs, summing to 6.8 min."]}}